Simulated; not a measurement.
{"formula": "Hf8Pd3In", "space_group": "P4/mmm", "property": "optical response and colour of a metal", "method": {"name": "r²SCAN", "program": "dft", "known_error": "In our tests on 21 metals, its reflectance near 633 nm missed the measured one by 4 percentage points in the median, but by 19 to 28 in copper, TiN and AuAl₂, and in an earlier test by 38 in VN."}, "notes": ["The spectrum is that of independent particles, without local fields or spin–orbit coupling. The free electrons' damping isn't calculated, but taken as 0.1 eV. The transitions between bands are smeared by 0.1 eV, and their lifetimes, which would smooth peaks and dips, are left out.", "A reflectance is a flat surface's at normal incidence, and the colour is that of its mirror reflection in daylight. They and ε are means over polarisations. The film is free-standing and has that mean ε, and the sunlight is AM1.5G. The sphere is far smaller than the wavelength, and a value for a range is a mean over photon energy.", "The lowest plasmon is taken as the first energy at which ε₁ rises through zero with an ε₂ under 2, or under 5 if that zero is sharp. The strongest peak of energy loss can lie far higher. Over 8 eV ε₁ often grazes zero, so the plasmon can be many eV wide, and another zero could have counted. Its energy hasn't been tested against measurement."], "values": {"unscreened_plasma_energy_of_free_electrons_eV": 3.68, "least_unscreened_plasma_energy_over_polarisations_eV": 2.83, "polarisation_of_plasmon_and_onset": "across c", "lowest_plasmon_eV": 13.11, "interband_onset_eV": null, "reflectance_percent": {"450 nm": 53, "550 nm": 54, "633 nm": 59, "650 nm": 59}, "permittivity_at_633_nm": {"ε1": -0.94, "ε2": 27}, "interband_ε2": {"0.5 eV": 49, "0.75 eV": 31, "1 eV": 26, "1.25 eV": 25, "1.5 eV": 25, "2 eV": 25, "3 eV": 16, "5 eV": 11}, "plasmonic_quality_−ε1/ε2_at_633_nm": 0.04, "colour_CIELAB": {"L*": 79, "a*": 2, "b*": 2, "C*": 2}, "sunlight_absorbed_by_an_opaque_piece_percent": 43, "daylight_through_a_10_nm_film_percent": 20, "width_of_hyperbolic_range_eV": 0.0, "absorption_of_a_small_sphere_in_water_um2_per_um3": {"400 to 700 nm": 13, "700 to 1350 nm": 4.7}, "mean_interband_ε2_from_800_to_2500_nm": 29}, "structure": {"cell": {"a": 3.266, "c": 22.487}, "sites": [["Hf", "2g", 0, 0, 0.165], ["Hf", "2g", 0, 0, 0.3181], ["Hf", "2h", 0.5, 0.5, 0.0763], ["Hf", "2h", 0.5, 0.5, 0.4079], ["Pd", "1a", 0, 0, 0], ["Pd", "2h", 0.5, 0.5, 0.2425], ["In", "1b", 0, 0, 0.5]], "relaxed_in": "r²SCAN", "starting_structure": "a guess, made by putting other elements into another crystal's structure, and relaxing or resizing it with learned potentials"}, "ground_state": {"method": "r²SCAN", "program": "dft", "energy_above_hull_meV_per_atom": 0, "magnetic_order": "none"}, "notes_on_the_results": {"notes": ["The free electrons' plasma energy is 3.68 eV (4.0 across c and 2.8 along c). The plasmon is given for light polarised across c, where the crystal conducts best. That polarisation's ε₁ first rises through zero at 0.83 eV, but with an ε₂ of 27 that is too damped to count as a plasmon. The lowest zero that is sharp, or has little loss, is the plasmon at 13.11 eV.", "Up to 8 eV, the mean ε₂ of the transitions between bands has a local peak of 11 at 5.0 eV. For light polarised across c, the ε₂ of the transitions between bands is already over 1 at 0.3 eV, the lowest energy that is looked at, so no onset is given. A clear window, in which it stays under 1 just above the plasmon, is looked for only where the plasmon lies under 5 eV.", "At 633 nm, by axis, ε is 0.55 + 28i across c and −3.9 + 23i along c.", "The absorption of a small sphere of it in water has no strong, clear peak between 0.5 and 5 eV, but rises to 46 μm² per μm³ by 5 eV. The sphere's plasmon needs ε₁ near −3.5 and a small ε₂.", "From 4.03 eV to 4.49 eV, ε₁ is negative for one polarisation and positive for another, and that is the widest of several such stretches. But to count as hyperbolic it has to be larger in size than ε₂ in both, and no such range is 0.05 eV wide. Within that stretch it comes nearest at 4.32 eV, where ε is −0.80 + 8.2i across c and 0.79 + 8.3i along c."]}, "run_times": {"this_property": ["r²SCAN single point with independent-particle optics (12 atoms, 242 k-points, 265 bands, k·p interpolation between the k-points): 5.2 min on 4 vCPUs (AMD EPYC)."]}}